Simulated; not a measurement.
{"formula": "CdO2", "space_group": "Pa-3", "property": "electronic permittivity and Born charges", "method": {"name": "HSE06 perturbation theory, with the ions held, on the structure from r²SCAN", "program": "dft", "known_error": "In our tests of HSE06 on 19 crystals without moments, the electronic permittivity was typically 2% from the measured one, and at worst 35% too low."}, "notes": ["The indices and the reflectance, at normal incidence, hold well below the gap and above the vibrations, and the polarisability is by Clausius and Mossotti's relation.", "Tensors have x along a and y in the plane of a and b, and a Born tensor is that of the atom at its site's listed position, with a row for each direction of the field.", "The structure's stability wasn't tested in HSE06.", "The remaining notes are on the crystal's structure and ground state.", "The gap of an oxide of Zn, Cd, In or tetravalent Sn in r²SCAN is often half the real one."], "structure": {"cell": {"a": 5.314}, "sites": [["Cd", "4a", 0, 0, 0], ["O", "8c", 0.4193, 0.4193, 0.4193]], "relaxed_in": "r²SCAN", "starting_structure": "a calculated one from the Materials Project"}, "values": {"electronic_permittivity": 3.52, "refractive_index": 1.88, "principal_refractive_indices": [1.876, 1.876, 1.876], "birefringence": 0.0, "reflectance_below_the_gap": 0.093, "electronic_polarisability_Å3_per_formula_unit": 4.09, "electronic_permittivity_tensor": [[3.52, 0, 0], [0, 3.52, 0], [0, 0, 3.52]], "born_charges_e": [{"site": "Cd", "mean": 2.44, "tensor": [[2.44, 0.1, -0.1], [-0.1, 2.44, 0.1], [0.1, -0.1, 2.44]]}, {"site": "O", "mean": -1.22, "tensor": [[-1.22, 0.12, 0.13], [0.13, -1.22, 0.12], [0.12, 0.13, -1.22]]}]}, "ground_state": {"method": "r²SCAN", "program": "dft", "energy_above_hull_meV_per_atom": 177, "magnetic_order": "none"}, "run_times": {"this_property": ["HSE06 single point (12 atoms, 32 k-points): 8 s on 16 vCPUs (Intel Xeon).", "HSE06 DFPT permittivity and Born charges with their ground state (12 atoms, 32 k-points, further k-points of its own for the field's response): 42 s on 16 vCPUs (Intel Xeon).", "Together these used 13 vCPU-minutes."]}}